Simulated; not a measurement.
{"formula": "BiGa2O2(AsO4)", "space_group": "C2/c", "property": "effective masses", "method": {"name": "r²SCAN without spin–orbit coupling or phonons, as the bare bands' conductivity masses, averaged over each edge's carriers at 300 K", "program": "The DFT code and BoltzTraP2 26.3.1"}, "notes": ["A carrier's mass is the harmonic mean over directions.", "The distance to the next band is the least at one k-point, among the states within 0.1 eV of the edge.", "Spin–orbit coupling on its heavy atoms can change the masses markedly.", "Coordinates of k are in the reciprocal axes of the conventional cell.", "The remaining notes are on the crystal's structure and ground state.", "With spin–orbit coupling a gap in r²SCAN is usually too narrow, so it needn't be nearer the real one than the gap without."], "caution": "Some of these results are doubtful; see the notes after them.", "structure": {"cell": {"a": 10.333, "b": 9.871, "c": 5.638, "beta": 103.35}, "sites": [["Bi", "4e", 0, 0.1662, 0.25], ["Ga", "8f", 0.2225, 0.1014, 0.7994], ["As", "4e", 0, 0.6431, 0.25], ["O", "8f", 0.1095, 0.2414, 0.6458], ["O", "8f", 0.1116, 0.3281, 0.1025], ["O", "8f", 0.1661, 0.0193, 0.0472]], "relaxed_in": "r²SCAN", "starting_structure": "a calculated one from the Alexandria database"}, "values": {"electron_mass_mₑ": 0.55, "electron_masses_by_direction_mₑ": {"along c": 0.42, "along b": 0.52, "normal to the bc plane": 0.86}, "electron_density_of_states_mass_mₑ": 0.56, "effective_density_of_conduction_states_at_300_K_per_cm3": 1e+19, "conduction_bottom_at": "zone-boundary point k = (1, 0, 0)", "distance_to_the_next_conduction_band_eV": 1.32, "hole_mass_mₑ": 4.4, "hole_masses_by_direction_mₑ": {"at 16° from c": 2.6, "along b": 4.7, "at 16° from the normal to the bc plane": 14}, "hole_density_of_states_mass_mₑ": 5.5, "effective_density_of_valence_states_at_300_K_per_cm3": 3.2e+20, "valence_top_at": "zone-boundary point k = (1, 0, 0)", "distance_to_the_next_valence_band_eV": 0.11}, "ground_state": {"method": "r²SCAN", "program": "dft", "energy_above_hull_meV_per_atom": 70, "magnetic_order": "none"}, "notes_on_the_results": {"notes": ["The remaining notes are on the crystal's structure and ground state.", "Without spin–orbit coupling, a wide gap in r²SCAN of an oxide of Bi is typically within about 10% of the measured edge of absorption."], "on_the_method": {"known_error": "We have no test on bands as narrow as its holes', whose masses depend strongly on the functional, and whose real carriers often hop as small polarons."}}, "run_times": {"this_property": ["r²SCAN single point with band energies, 5 runs (20 atoms, 36 k-points): from 11 s (bands at 60 k-points) to 21 s (bands at 320 k-points) on 16 vCPUs (AMD EPYC), summing to 90 s.", "BoltzTraP2, band interpolation and Boltzmann transport (20 atoms, 3 bands, 491 irreducible k-points): 4 s on 4 vCPUs (AMD EPYC).", "Together these used 24 vCPU-minutes."]}}